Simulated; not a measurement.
{"formula": "TlPu3Br8", "space_group": "R-3m", "property": "Bader charges", "method": {"name": "r²SCAN+U (U = 1 eV on Pu), with Bader's analysis of the density", "program": "our DFT code", "known_error": "In our tests on over 100 crystals, our DFT code's and VASP's mean charges of an element differed by 0.01 e in the median, and by about 0.3 e at most, in perchlorates, where our DFT code's match a calculation with all the electrons."}, "notes": ["Sites are numbered by element in the order of the structure's list, and are given only where an element's atoms differ by 0.05 e or more.", "A Bader charge is not an oxidation state: in a salt it's usually smaller, and in an alloy it also counts how the atoms share the space.", "Our own script averages the atoms' charges, and gives any maximum of the density on a bond between two like atoms of a non-metal or metalloid to those atoms.", "The values leave out spin–orbit coupling.", "The remaining notes are on the crystal's structure and ground state.", "The ground state's moments on plutonium are the spins alone, without the orbital moments that spin–orbit coupling brings. The real moments on plutonium, and their order, may be quite different, and in many such metals they vanish.", "An order of f orbitals can distort a crystal far more here than it really does.", "r²SCAN+U can choose the wrong magnetic order, or give one to a crystal that really has none."], "caution": "Some of these results are doubtful; see the notes after them.", "structure": {"cell": {"a": 8.752, "c": 23.735}, "sites": [["Tl", "3a", 0, 0, 0], ["Pu", "9d", 0.5, 0, 0.5], ["Br", "6c", 0, 0, 0.2367], ["Br", "18h", 0.1598, 0.8402, 0.0974]], "relaxed_in": "r²SCAN+U (U = 1 eV on Pu)", "starting_structure": "a calculated one from the Alexandria database"}, "values": {"mean_charges_e": null}, "ground_state": {"method": "r²SCAN+U", "program": "our DFT code", "energy_above_hull_meV_per_atom": 44, "magnetic_order": "ferromagnetic", "kind_of_order_is_decided_in_this_method": false}, "notes_on_the_results": {"notes": ["A run for this analysis departs from the ground state's: the energy differs by over 25 meV per atom and a moment differs by 7.72 μB. So one of the two isn't converged, or they are in different states. For that reason its figures, which follow, don't count as the crystal's values.", "Bader charges, in e, as each element's mean: Tl +0.70, Pu +1.66 and Br −0.71.", "Where an element's atoms differ, their charges by site are: Pu +1.62 to +1.74.", "The atoms' regions have mean volumes, in Å³, of: Tl 34.1, Pu 24.0 and Br 41.4. They leave out 17% of the cell, where the density is under 0.001 electrons per bohr³.", "The remaining notes are on the crystal's structure and ground state.", "The magnetic order is undecided, since the lowest states are too close to rank with confidence.", "An order of the f orbitals strains the crystal by up to 1.2% and shifts atoms by up to 0.05 Å, which is averaged out in the structure that is given.", "The ground state's Fermi level lies about 0.3 eV below a gap of about 0.6 eV, with 1 hole between them for every 12 atoms.", "The crystal comes out as a metal with its U, which suits insulators: a U favours moments, and an order of charges or orbitals that would open a gap can be missed."]}, "run_times": {"this_property": ["Our DFT code, r²SCAN+U single point with Bader charges, with its SCF unconverged (12 atoms, 216 k-points, spin-polarised): 10 min on 16 vCPUs (Intel Xeon).", "Our DFT code, r²SCAN+U single point with Bader charges (12 atoms, 216 k-points, spin-polarised): 36 min on 32 vCPUs (Intel Xeon).", "Together these used 22 vCPU-hours."]}}